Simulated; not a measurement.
{"formula": "SrCr2SnO6", "space_group": "R3", "property": "refractive index and optical absorption", "method": {"name": "r²SCAN+U by independent particles, moved to HSE06's gap, without excitons, local fields, phonons or spin–orbit coupling", "program": "dft", "known_error": "We have no test on magnets, and in our tests on 54 other crystals with direct gaps over 1.2 eV, it missed the refractive index measured below the gap by 3% on average."}, "notes": ["In a magnet one shift for all transitions is crude, and those within an ion's own shell, which colour many such crystals, are missing.", "The onsets share the error of HSE06's gap. In our tests on 44 magnetic insulators of 3d metals, HSE06 missed the measured gap, mostly an edge of absorption, by 0.7 eV on average, and was usually too wide.", "The remaining notes are on the crystal's structure and ground state.", "In our tests on oxides, the gap in r²SCAN with a U missed measured ones by 0.5 eV on average, and was about as often too wide as too narrow.", "r²SCAN+U can choose the wrong magnetic order, or give one to a crystal that really has none."], "structure": {"cell": {"a": 5.349, "c": 13.913}, "sites": [["Sr", "3a", 0, 0, 0], ["Cr", "3a", 0, 0, 0.2347], ["Cr", "3a", 0, 0, 0.7384], ["Sn", "3a", 0, 0, 0.5318], ["O", "9b", 0.0336, 0.3331, 0.8151], ["O", "9b", 0.1134, 0.7613, 0.3072]], "relaxed_in": "r²SCAN+U (U = 1 eV on Cr)", "starting_structure": "a calculated one from the Alexandria database"}, "values": {"refractive_index_at_long_wavelengths": 2.1, "electronic_permittivity": 4.42, "refractive_index_at_589_nm": 2.16, "refractive_index_at_589_nm_by_polarisation": {"across c": 2.17, "along c": 2.13}, "birefringence_at_long_wavelengths": 0.038, "birefringence_at_589_nm": 0.039, "abbe_number": 26, "onset_of_direct_absorption_at_1_per_μm_eV": 3.9, "onset_above_band_gap_eV": 0.34, "onset_of_direct_absorption_at_10_per_μm_eV": 4.42, "direct_absorption_at_589_nm_per_μm": 0, "efficiency_of_an_ideal_solar_cell_0.5_μm_thick_by_direct_absorption_percent": 0.1}, "ground_state": {"method": "r²SCAN+U", "program": "dft", "energy_above_hull_meV_per_atom": 97, "magnetic_order": "antiferromagnetic"}, "notes_on_the_results": {"notes": ["Every transition is moved up by 1.23 eV, which makes the least direct gap 3.90 eV, as in HSE06. The band gap in HSE06 is 3.57 eV, and without phonons nothing is absorbed between the two.", "The transition across r²SCAN+U's least direct gap is weak: its Kane energy 2|p|²/m is 0.03 eV, as a mean over polarisations (0.04 across c and 0.01 along c). The first transition at that point whose mean Kane energy is 1 eV or more lies 3.04 eV higher.", "The polarisations' onsets lie close together: their spread, from where one reaches 1 per μm to where all do, is 0.01 eV.", "Up to 11 eV, the mean ε₂, smoothed, has peaks of 1.7 at 4.7 eV and 5.2 at 7.1 eV."]}, "run_times": {"this_property": ["HSE06 single point (20 atoms, 32 k-points, spin-polarised): 30 s on 16 vCPUs (AMD EPYC).", "r²SCAN+U single point with independent-particle optics, 2 runs (20 atoms, 196 k-points, spin-polarised): 47 s (1 k-point for the optics, 60 empty bands) and 18 min (84 empty bands) on 16 vCPUs (AMD EPYC).", "Together these used 5.2 vCPU-hours."]}}